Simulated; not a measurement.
{"formula": "Sc3Ir4Sn", "space_group": "R-3m", "property": "optical response and colour of a metal", "method": {"name": "r²SCAN", "program": "dft", "known_error": "In our tests on 21 metals, its reflectance near 633 nm missed the measured one by 4 percentage points in the median, but by 19 to 28 in copper, TiN and AuAl₂, and in an earlier test by 38 in VN."}, "notes": ["The spectrum is that of independent particles, without local fields or spin–orbit coupling. The free electrons' damping isn't calculated, but taken as 0.1 eV. The transitions between bands are smeared by 0.1 eV, and their lifetimes, which would smooth peaks and dips, are left out.", "A reflectance is a flat surface's at normal incidence, and the colour is that of its mirror reflection in daylight. They and ε are means over polarisations. The film is free-standing and has that mean ε, and the sunlight is AM1.5G. The sphere is far smaller than the wavelength, and a value for a range is a mean over photon energy. The dip is the lowest clear local minimum from 390 to 750 nm, and its place is only rough.", "These are the figures of the magnetic order that is given, and can change much with that order. The plasma energy and colour can be far off if the moments are false.", "The lowest plasmon is taken as the first energy at which ε₁ rises through zero with an ε₂ under 2, or under 5 if that zero is sharp. The strongest peak of energy loss can lie far higher. Over 8 eV ε₁ often grazes zero, so the plasmon can be many eV wide, and another zero could have counted. Its energy hasn't been tested against measurement."], "caution": "The crystal's structure or ground state is in some doubt; see the notes after the results.", "structure": {"cell": {"a": 4.541, "c": 22.371}, "sites": [["Sc", "3a", 0, 0, 0], ["Sc", "6c", 0, 0, 0.2491], ["Ir", "6c", 0, 0, 0.1233], ["Ir", "6c", 0, 0, 0.3742], ["Sn", "3b", 0, 0, 0.5]], "relaxed_in": "r²SCAN", "starting_structure": "a calculated one from the Alexandria database"}, "values": {"unscreened_plasma_energy_of_free_electrons_eV": 3.48, "least_unscreened_plasma_energy_over_polarisations_eV": 3.41, "polarisation_of_plasmon_and_onset": "none, as they are those of the mean ε", "lowest_plasmon_eV": 13.93, "interband_onset_eV": null, "reflectance_percent": {"450 nm": 39, "550 nm": 47, "633 nm": 49, "650 nm": 51}, "permittivity_at_633_nm": {"ε1": 0.32, "ε2": 15}, "dip_in_reflectance": {"wavelength_nm": 390, "reflectance_percent": 35}, "interband_ε2": {"0.5 eV": 38, "0.75 eV": 37, "1 eV": 37, "1.25 eV": 37, "1.5 eV": 33, "2 eV": 16, "3 eV": 9.7, "5 eV": 15}, "colour_CIELAB": {"L*": 74, "a*": 0, "b*": 9, "C*": 9}, "sunlight_absorbed_by_an_opaque_piece_percent": 46, "daylight_through_a_10_nm_film_percent": 30, "width_of_hyperbolic_range_eV": 0.0, "absorption_of_a_small_sphere_in_water_um2_per_um3": {"400 to 700 nm": 16, "700 to 1350 nm": 4.6}, "mean_interband_ε2_from_800_to_2500_nm": 36}, "ground_state": {"method": "r²SCAN", "program": "dft", "energy_above_hull_meV_per_atom": 51, "magnetic_order": "ferromagnetic"}, "notes_on_the_results": {"notes": ["The free electrons' plasma energy is 3.48 eV (3.4 across c and 3.6 along c). The mean ε₁ first rises through zero at 0.63 eV, but with an ε₂ of 37 that is too damped to count as a plasmon. The lowest zero that is sharp, or has little loss, is the plasmon at 13.93 eV.", "Up to 8 eV, the mean ε₂ of the transitions between bands has a local peak of 19 at 4.4 eV. It is already over 1 at 0.3 eV, the lowest energy that is looked at, so no onset is given. A clear window, in which it stays under 1 just above the plasmon, is looked for only where the plasmon lies under 5 eV.", "At 633 nm, by axis, ε is 0.61 + 16i across c and −0.25 + 15i along c.", "Between 0.5 and 5 eV, a small sphere of it in water absorbs with its most prominent peak at 2.80 eV, where its cross-section for each volume is 20 μm² per μm³ and ε is 2.6 + 10i for the polarisation that absorbs most. By 5 eV that cross-section has risen further, to 34. The sphere's plasmon needs ε₁ near −3.5 and a small ε₂.", "From 4.55 eV to 4.87 eV, ε₁ is negative for one polarisation and positive for another. But to count as hyperbolic it has to be larger in size than ε₂ in both, and no such range is 0.05 eV wide. Within that stretch it comes nearest at 4.68 eV, where ε is −0.69 + 15i across c and 0.78 + 17i along c.", "The remaining notes are on the crystal's structure and ground state.", "DFT often gives a metal weak moments that the real one lacks, so this one's may not be real.", "Spin–orbit coupling takes the ground state's density of states at the Fermi level from 0.39 to 0.48 per eV per atom."]}, "run_times": {"this_property": ["r²SCAN single point with independent-particle optics (8 atoms, 864 k-points, 136 bands, k·p interpolation between the k-points, spin-polarised): 66 s on 16 vCPUs (AMD EPYC)."]}}